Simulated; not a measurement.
{"formula": "PmPuBr5", "space_group": "P2_1/m", "property": "refractive index and optical absorption", "method": {"name": "r²SCAN+rVV10 by independent particles, moved to HSE06's gap, without excitons, local fields, phonons or spin–orbit coupling", "program": "our DFT code", "known_error": "We have no test on magnets or with 4f electrons held in the core, and in our tests on 54 other crystals with direct gaps over 1.2 eV, it missed the refractive index measured below the gap by 3% on average."}, "notes": ["Spin–orbit coupling, which is left out, splits a partly filled f shell, and may change the gap and this spectrum markedly.", "The onsets share the error of HSE06's gap. We have no test on such magnets, and in our tests on four magnetic dioxides of actinides HSE06 missed the measured gap by 0.3 eV on average.", "Coordinates of k are in the reciprocal axes of the conventional cell.", "The remaining notes are on the crystal's structure and ground state.", "Pm is calculated as trivalent, with its 4f electrons held in the core, so their moment and levels are left out. Its PAW file is pslibrary's, regenerated with an added f projector that was set by agreement with VASP.", "A partly filled 5f shell has several states in r²SCAN, and a calculation can end in one that is up to 0.1 eV per atom above the lowest, with another gap and another ranking of the magnetic orders.", "r²SCAN puts the filled 5f levels of plutonium too high and the empty ones too low, so the real gap may be much wider than r²SCAN's, as it was by 1.5 to 2 eV in our tests of three dioxides. Spin–orbit coupling, which is left out, splits the 5f bands of plutonium, and may change the band gap markedly.", "r²SCAN+rVV10 can choose the wrong magnetic order, or give one to a crystal that really has none."], "caution": "Some of these results are doubtful; see the notes after them.", "structure": {"cell": {"a": 7.797, "b": 4.13, "c": 13.341, "beta": 88.87}, "sites": [["Pm", "2e", 0.077, 0.25, 0.1571], ["Pu", "2e", 0.5692, 0.25, 0.6562], ["Br", "2e", 0.1644, 0.25, 0.7787], ["Br", "2e", 0.1449, 0.25, 0.3727], ["Br", "2e", 0.4499, 0.25, 0.1764], ["Br", "2e", 0.6625, 0.25, 0.4311], ["Br", "2e", 0.8084, 0.25, 0.9888]], "relaxed_in": "r²SCAN+rVV10", "starting_structure": "a calculated one from the Alexandria database"}, "values": {"refractive_index_at_long_wavelengths": 2.8, "electronic_permittivity": 7.83, "refractive_index_at_589_nm": 2.12, "refractive_index_at_589_nm_by_polarisation": {"at 33° from a": 1.92, "at 34° from c": 2.12, "along b": 2.32}, "birefringence_at_long_wavelengths": 0.983, "birefringence_at_589_nm": 0.399, "abbe_number": null, "onset_of_direct_absorption_at_1_per_μm_eV": 0.61, "onset_above_band_gap_eV": 0.03, "onset_of_direct_absorption_at_10_per_μm_eV": 0.64, "direct_absorption_at_589_nm_per_μm": 4.8, "efficiency_of_an_ideal_solar_cell_0.5_μm_thick_by_direct_absorption_percent": 17.1}, "ground_state": {"method": "r²SCAN+rVV10", "program": "our DFT code", "energy_above_hull_meV_per_atom": 0, "magnetic_order_without_4f_moments": "ferromagnetic"}, "notes_on_the_results": {"notes": ["Every transition is moved up by 0.45 eV, which makes the least direct gap 0.61 eV, as in HSE06. The band gap in HSE06 is 0.58 eV, and without phonons nothing is absorbed between the two.", "The transition across r²SCAN+rVV10's least direct gap, at the zone-boundary point k = (0.5, 0, 0), is weak: its Kane energy 2|p|²/m is 0.04 eV, as a mean over polarisations. That is summed over the 3 transitions within about 0.03 eV of the lowest. The first transition at that point whose mean Kane energy is 1 eV or more lies 1.25 eV higher. But absorption is strong just above that gap, so the transition across the least direct gap doesn't describe the edge.", "The polarisations' onsets lie close together: their spread, from where one reaches 1 per μm to where all do, is 0.08 eV.", "Up to 8 eV, the mean ε₂, smoothed by 0.1 eV, has peaks of 7.3 at 0.7 eV, 1.9 at 2.5 eV, 0.93 at 3.4 eV and 7.0 at 7.3 eV.", "Light of 589 nm lies above the direct gap, so the index there is the real part of a complex one, which we haven't tested and which can change fast with the wavelength. The mean index doesn't rise from 656 nm to 486, where it is 2.13 and 2.03, so it has no Abbe number.", "Sunlight (AM1.5G) offers 63.3 mA/cm² above the band gap of 0.58 eV, of which a film 500 nm thick on a mirror, with no reflection at its front, absorbs 59.9. With only the radiative loss of a perfect absorber with that gap, a film's efficiency would be 17.1%. That is as uncertain as the absorption near the edge.", "The shift exceeds the gap that it corrects, so the strength of the absorption near the edge is uncertain. Where that absorption is strong, the index is uncertain too, even at long wavelengths. In a magnet one shift for all transitions is crude, and those within an ion's own shell, which colour many such crystals, are missing. With Pu, spin–orbit coupling could lower the edge by anything from almost nothing to about 1.2 eV, and no value from this spectrum is corrected for that. If p, d or f levels of Pu form a band edge, spin–orbit coupling mixes them, which can brighten a weak or forbidden transition, though not one that parity forbids. The 4f electrons of Pm are held in the core, so every transition from or to them is missing, and the real crystal can absorb light below these onsets. r²SCAN+rVV10 misplaces the f levels of Pu, so the transitions from or to them are unreliable.", "Spin–orbit coupling, which is left out, may take much of so narrow a gap or invert it, which would make this spectrum's edge false.", "The remaining notes are on the crystal's structure and ground state.", "The crystal's strongest bonds, judged by their lengths, formed layers before its relaxation, and now form a three-dimensional network.", "The ground state's moments on plutonium are the spins alone, without the orbital moments that spin–orbit coupling brings. The real moments on plutonium, and their order, may be quite different, or they may vanish.", "A further run in VASP shows that spin–orbit coupling may open, close or invert a gap in the ground state."]}, "run_times": {"this_property": ["Our DFT code, HSE06 single point with band energies, 3 runs (14 atoms, 20 k-points, spin-polarised): from 10 min (bands at 7 k-points) to 11 min (bands at 8 k-points) on 16 vCPUs (AMD EPYC), summing to 32 min.", "Our DFT code, PBEsol+U single point, 2 runs (14 atoms, 6 k-points, spin-polarised): 10 to 45 s each on 4 vCPUs (AMD EPYC).", "Our DFT code, PBEsol+U search for the lowest filling of the orbitals (14 atoms, 6 k-points, spin-polarised, light settings): 41 s on 4 vCPUs (AMD EPYC).", "Our DFT code, r²SCAN+rVV10 single point with independent-particle optics, 2 runs (14 atoms, 216 k-points, spin-polarised): 1.8 min (1 k-point for the optics, 53 empty bands) and 12 min (109 empty bands, k·p interpolation between the k-points) on 16 vCPUs (AMD EPYC).", "Together these used 12 vCPU-hours."]}}